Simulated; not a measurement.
{"formula": "C11H14Cl3NO3", "space_group": "P2_1", "property": "spin–orbit splittings at the band edges", "method": {"name": "r²SCAN with spin–orbit coupling", "program": "dft", "known_error": "In our tests on 11 semiconductors with no atom heavier than tellurium, r²SCAN's split-off energies were typically 5% under the measured ones (in Carrier and Wei, arXiv:cond-mat/0403409), while its gaps are usually too narrow, and its spin splittings have had only one test against measurement (Sakano et al., arXiv:1205.3005)."}, "notes": ["The bands, and so the gap, were made self-consistent with spin–orbit coupling, with no atom moved.", "Coordinates of k are in the reciprocal axes of the conventional cell.", "The remaining notes are on the crystal's structure and ground state.", "In a crystal of molecules, the gap in r²SCAN+rVV10 was typically 35 to 45% narrower than by G₀W₀ in our tests."], "values": {"r²SCAN_gap_without_the_coupling_eV": 4.42, "r²SCAN_gap_with_the_coupling_eV": 4.42, "valence_top_at": "zone-boundary point k = (0.5, 0, −0.5)", "conduction_bottom_at": "zone-boundary point k = (0.5, 0, −0.5)", "valence_spin_splitting_meV": 0, "valence_spin_splitting_coefficient_α_eV_Å": "under 0.05", "conduction_spin_splitting_meV": 0, "conduction_spin_splitting_coefficient_α_eV_Å": "under 0.05"}, "structure": {"cell": {"a": 8.826, "b": 6.64, "c": 12.205, "beta": 101.98}, "sites": [["C", "2a", 0.0253, 0, 0.3497], ["C", "2a", 0.0515, 0.8131, 0.3048], ["C", "2a", 0.0554, 0.2372, 0.8], ["C", "2a", 0.1246, 0.0729, 0.4453], ["C", "2a", 0.1326, 0.0369, 0.7863], ["C", "2a", 0.1802, 0.7004, 0.3566], ["C", "2a", 0.2539, 0.961, 0.4951], ["C", "2a", 0.2489, 0.2101, 0.1417], ["C", "2a", 0.282, 0.7755, 0.4501], ["C", "2a", 0.3697, 0.1344, 0.2446], ["C", "2a", 0.4963, 0, 0.2117], ["H", "2a", 0.0431, 0.1825, 0.9679], ["H", "2a", 0.0741, 0.5885, 0.6902], ["H", "2a", 0.0458, 0.9192, 0.761], ["H", "2a", 0.0937, 0.8468, 0.1006], ["H", "2a", 0.1012, 0.2178, 0.4796], ["H", "2a", 0.1108, 0.597, 0.1232], ["H", "2a", 0.1437, 0.3514, 0.8292], ["H", "2a", 0.2035, 0.5548, 0.323], ["H", "2a", 0.202, 0.0483, 0.7225], ["H", "2a", 0.2085, -0.0077, 0.865], ["H", "2a", 0.3343, 1.0173, 0.5681], ["H", "2a", 0.3108, 0.0394, 0.2959], ["H", "2a", 0.384, 0.6906, 0.4881], ["H", "2a", 0.4123, 0.4131, 0.2563], ["O", "2a", 0.1604, 0.0844, 0.0837], ["O", "2a", 0.2474, 0.396, 0.1263], ["O", "2a", 0.4389, 0.2986, 0.3067], ["N", "2a", 0.033, 0.7152, 0.1081], ["Cl", "2a", 0.3637, 0.4399, 0.6642], ["Cl", "2a", 0.4204, 0.7683, 0.1517], ["Cl", "2a", 0.4109, 0.63, 0.884]], "relaxed_in": "r²SCAN+rVV10", "starting_structure": "a measured one from the Crystallography Open Database"}, "ground_state": {"method": "r²SCAN+rVV10", "program": "dft", "energy_above_hull_meV_per_atom": 234, "magnetic_order": "none"}, "notes_on_the_results": {"notes": ["Without the coupling, neither edge is a threefold level that lies clear of the other bands, so no split-off energy is given.", "Spins at the valence edge: the band's two branches lie within 1 meV of each other. Near the zone-boundary point k = (0.5, 0, −0.5) they have no splitting that is linear in k, or one with a coefficient under 0.05 eV Å. The fit gives about 0.009, which is too small to be resolved here.", "Spins at the conduction edge: the band's two branches lie within 1 meV of each other. Near the zone-boundary point k = (0.5, 0, −0.5) they have no splitting that is linear in k, or one with a coefficient under 0.05 eV Å. The fit gives about 0.005, which is too small to be resolved here.", "The remaining notes are on the crystal's structure and ground state.", "Its volume ends 6% smaller than in the measured structure from which it began. The calculation leaves out thermal and zero-point expansion."]}, "run_times": {"this_property": ["r²SCAN single point, 2 runs (64 atoms): 6 s (18 k-points) and 15 s (60 k-points) on 16 vCPUs (AMD EPYC).", "r²SCAN single point with band energies, 2 runs (64 atoms, 18 k-points): 39 s (bands at 31 k-points) and 98 s (bands at 45 k-points) on 16 vCPUs (Intel Xeon).", "r²SCAN+SOC single point with band energies (64 atoms, 18 k-points, with a search for the band edges over many further k-points): 2.0 min on 16 vCPUs (AMD EPYC).", "Together these used 74 vCPU-minutes."]}}